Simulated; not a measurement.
{"formula": "PuCl5F", "space_group": "Imm2", "property": "electric field gradients and quadrupole couplings", "method": {"name": "r²SCAN+rVV10", "program": "dft", "known_error": "In our tests on 74 crystals, none a known magnet or with a U, 83 quadrupole couplings lay typically 10% from the measured ones, but small ones can be far off, and in four salts with nearly degenerate d orbitals Fe's Mössbauer splittings were mostly 1.6 to 3 times too large."}, "notes": ["Spin–orbit coupling is left out, which can move the gradients at and beside Pu. In our tests it moved some heavy elements' by next to nothing, and Bi's in Bi₂Se₃ by over half.", "The gradients are those of the magnetic state, whose order, uneven filling of the orbitals or slight distortion can give a site a gradient or an asymmetry that the structure's symmetry forbids. An NQR line leaves out the hyperfine field of that order, which would split it.", "The remaining notes are on the crystal's structure and ground state.", "A partly filled 5f shell has several states in r²SCAN, and a calculation can end in one that is up to 0.1 eV per atom above the lowest, with another gap and another ranking of the magnetic orders.", "r²SCAN+rVV10 can give a metal moments that are too large, or that the real one lacks, and can choose the wrong order."], "caution": "Some of these results are doubtful; see the notes after them.", "values": {"sites": null}, "structure": {"cell": {"a": 4.579, "b": 10.533, "c": 8.48}, "sites": [["Pu", "2a", 0, 0, 0], ["Cl", "2a", 0, 0, 0.294], ["Cl", "4c", 0.2504, 0, 0.6931], ["Cl", "4d", 0, 0.2349, 0.9829], ["F", "2b", 0, 0.5, 0.519]], "relaxed_in": "r²SCAN+rVV10", "starting_structure": "a calculated one from the Alexandria database"}, "ground_state": {"method": "r²SCAN+rVV10", "program": "dft", "energy_above_hull_meV_per_atom": 181, "magnetic_order": "ferromagnetic", "kind_of_order_is_decided_in_this_method": false}, "notes_on_the_results": {"notes": ["The gradients are for atoms at rest. Vzz is the tensor's principal value of largest size, in 10²¹ V/m², and η its asymmetry. C_Q is the size of eQVzz/h, for ³⁵Cl, which has spin 3/2 and Q = −81.7 mb (Stone, IAEA, INDC(NDS)-0833, 2021). A site's number counts its element's sites in the structure's order. None is given as a value, since a gradient at Cl didn't settle.", "The gradient at Cl1 didn't settle, since its Vzz of about +4.61 changes by 1.95 on a coarser mesh of k-points.", "At Cl2, Vzz = +42.9 along a (towards a neighbouring Cl) and η = 0.23 to 0.26, so ³⁵Cl has C_Q = 84.8 MHz and its NQR line at 42.8 MHz. A coarser mesh of k-points changes it by 9%.", "At Cl3, Vzz = ±5.90 to 6.80 and η = 0.13 to 0.98, so ³⁵Cl has C_Q = 11.7 to 13.4 MHz and its NQR line at 5.85 to 7.70 MHz. A coarser mesh of k-points changes it by 14%.", "By Löwdin's projections, Cl2's p orbital along the axis of Vzz holds 1.24 electrons, and the two across it 1.89 each on average; Cl3's p orbital along the axis of Vzz holds 1.83 electrons, and the two across it 1.70 each on average. These counts move charge from anions to cations, so they compare only between sites with like neighbours, and to about 0.03 electron. In our tests such counts followed large changes of a gradient, but not always those of about 10%.", "Vzz at other sites: Pu +16.7, F +8.08. Vzz at Pu is unsure, since the f shell may be partly filled, and this calculation can't be relied on for which of its orbitals are filled.", "At another element's site that isn't called unsure, a coarser mesh of k-points may change the gradient by up to a quarter, or by 0.04 × 10²¹ V/m² where it is small.", "The remaining notes are on the crystal's structure and ground state.", "The ground state's moments on plutonium are the spins alone, without the orbital moments that spin–orbit coupling brings. The real moments on plutonium, and their order, may be quite different, or they may vanish.", "The magnetic order is undecided, since an order that lay near or below parallel spins in rougher runs has no final run on this structure.", "A distortion to a lower symmetry shifts atoms by up to 0.04 Å, which is averaged out in the structure that is given.", "r²SCAN puts the filled 5f levels of plutonium too high and the empty ones too low, which can close a gap, and then makes its magnetic order unreliable. Such salts are usually insulators, so the real crystal may well have a gap."]}, "run_times": {"this_property": ["r²SCAN+rVV10 single point with electric field gradients (14 atoms, 504 k-points, spin-polarised): 12 min on 32 vCPUs (Intel Xeon).", "r²SCAN+rVV10 single point with electric field gradients (14 atoms, 243 k-points, spin-polarised): 6.5 min on 16 vCPUs (Intel Xeon).", "r²SCAN+rVV10 single point (14 atoms, 288 k-points, spin-polarised): 5.2 min on 16 vCPUs (AMD EPYC).", "Together these used 9.7 vCPU-hours."]}}